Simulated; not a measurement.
{"formula": "Cu2AuAl", "space_group": "P4/mmm", "property": "orbital make-up of the electronic states", "method": {"name": "r²SCAN, with Löwdin's projections of the states", "program": "our DFT code", "known_error": "In our tests on 61 crystals, our DFT code and VASP agreed within 0.05 eV on a centre and 1 point on a share nine times in ten, but another choice of orbitals often changes a share by 10 to 60% of itself, and typically moves a centre by 0.1 eV, or by 0.3 for an early metal's d and 0.7 for a metal's p."}, "notes": ["Our DFT code projects the states on free atoms' orbitals, made orthogonal by Löwdin's method, and our own script averages over energy, so counts and shares are approximate.", "A shell's centre is the mean energy of the middle 80% of its filled states, over all its element's atoms, and its marks are the means around their 10% and 90% points. Its count includes its share of the bonds, so a formally empty shell has one too.", "Energies are from the Fermi level, and states are counted down to −12 eV, or −17 for Al 3p. A shell may have gaps between its marks, so its centre is a mean and needn't be a level. Weight in a distant band can pull a mark far out, and the centre too.", "Densities of states are of both spins, and are converged to about 5%, except beside narrow peaks and in dips. Those at the Fermi level are averaged over about 0.1 eV, so beside a steep edge they take in its tail.", "The rest of the states lies in shells that aren't named, such as most elements' outer s, or in no orbital, as between the atoms. Most metals' empty p shells aren't projected on, so their neighbours' counts and shares take in part of that weight.", "These states are calculated without spin–orbit coupling, which would split Au 5d."], "caution": "The crystal's structure or ground state is in some doubt; see the notes after the results.", "values": {"filled_shells": {"Cu 3d": {"electrons_per_atom": 9.8, "centre_eV": -3.24, "lower_mark_eV": -4.8, "upper_mark_eV": -2.3}, "Au 5d": {"electrons_per_atom": 9.6, "centre_eV": -5.8, "lower_mark_eV": -7.1, "upper_mark_eV": -3.2}, "Al 3p": {"electrons_per_atom": 2.7, "centre_eV": -4.28, "lower_mark_eV": -8.1, "upper_mark_eV": -0.5}}, "states_at_the_fermi_level_per_eV_per_atom": 0.28, "mean_states_per_eV_per_atom_in_ranges_from_the_fermi_level": {"−1.5 to 0 eV": 0.33, "−0.3 to 0 eV": 0.3, "0 to 0.3 eV": 0.28, "0 to 1.5 eV": 0.24}, "shares_at_the_fermi_level_percent": {"Al 3p": 42, "Cu 3d": 17, "Au 5d": 8, "the rest": 33}, "states_at_the_fermi_level_per_eV_per_atom_of_its_element": {"Cu 3d": 0.098, "Au 5d": 0.091, "Al 3p": 0.48}}, "structure": {"cell": {"a": 3.782, "c": 3.822}, "sites": [["Cu", "2e", 0, 0.5, 0.5], ["Au", "1a", 0, 0, 0], ["Al", "1c", 0.5, 0.5, 0]], "relaxed_in": "r²SCAN", "starting_structure": "a calculated one from the Alexandria database"}, "ground_state": {"method": "r²SCAN", "program": "our DFT code", "energy_above_hull_meV_per_atom": 23, "magnetic_order": "none"}, "notes_on_the_results": {"notes": ["Within 1.5 eV of the Fermi level the density of states, per eV and atom and averaged over about 0.1 eV, is highest (0.38) at −0.60 eV. Within 1.5 eV of the Fermi level it is lowest (0.21) at the lower end of that range.", "The remaining notes are on the crystal's structure and ground state.", "The crystal lies 23 meV per atom above another structure of this formula, one built by analogy with a form of Cu₂AuGa, in space group Pmmn."]}, "run_times": {"this_property": ["Our DFT code, r²SCAN single point with density of states (4 atoms, 9×9×9 k-mesh, 17×17×17 k-mesh for the density of states): 20 s on 4 vCPUs (Intel Xeon)."]}}